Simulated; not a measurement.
{"formula": "NdN", "space_group": "Fm-3m", "property": "relaxed structure and ground state", "method": {"name": "optB88-vdW", "program": "VASP 6.6.1", "in_general": "The crystal is relaxed with density functional theory in VASP, a plane-wave PAW code, using optB88-vdW, a nonlocal van der Waals functional, with spin. DFT starts from a learned potential's guess (PET-MAD or PET-OMat) where that lies near the starting structure, and from the starting structure too where the guess goes far. A few collinear magnetic orders are tried wherever a moment survives, and the relaxation keeps the starting symmetry unless such an order lowers it. All this is at 0 K, for perfectly ordered crystals, without zero-point energy, spin–orbit coupling or a Hubbard U. VASP gives the energies, forces and stresses, and our own optimiser moves the atoms and the cell, with the stress corrected for the finite cutoff.", "caveats": ["Holding 4f in the core can leave false steps in formation energy against La and Lu, which keep it in the valence. We haven't measured them in optB88-vdW. A frozen 4f shell overstates the lanthanides' contraction. In our r²SCAN tests against measured cells, insulators' volumes were typically 2% too large with Pr or Nd and 1 to 2% too small with Dy to Tm, against 0.5% too large with Y, La or Lu.", "Our PAW files hold the 4f electrons of Nd in the core, as those of a trivalent ion, so its 4f moments and levels are left out unless a method treats that shell by name."]}, "notes": ["Nd is calculated as trivalent, with its 4f electrons held in the core, so their moment and levels are left out.", "Holding 4f in the core can leave false steps in formation energy against La and Lu, which keep it in the valence. We haven't measured them in optB88-vdW. A frozen 4f shell overstates the lanthanides' contraction. In our r²SCAN tests against measured cells, insulators' volumes were typically 2% too large with Pr or Nd and 1 to 2% too small with Dy to Tm, against 0.5% too large with Y, La or Lu."], "values": {"volume_Å3_per_atom": 17.15, "density_g_per_cm3": 7.66, "formation_energy_eV_per_atom": -1.586, "band_gap_eV": 0.0, "magnetic_order_without_4f_moments": "none"}, "structure": {"cell": {"a": 5.157}, "sites": [["Nd", "4a", 0, 0, 0], ["N", "4b", 0.5, 0.5, 0.5]], "relaxed_in": "optB88-vdW", "starting_structure": "a measured one from the Crystallography Open Database", "before_relaxation": {"space_group": "Fm-3m", "cell": {"a": 5.132}, "sites": [["Nd", "4a", 0, 0, 0], ["N", "4b", 0.5, 0.5, 0.5]]}}, "measured": ["Measured at an unlisted temperature: a = 5.132 Å (Monatshefte für Chemie 111, 945, 1980; COD 1537963). The relaxed volume is 1.5% larger."], "notes_on_the_results": {"notes": ["Relaxed NdN: space group Fm-3m, 2 atoms in the primitive cell, 17.15 Å³ per atom, 7.66 g/cm³", "Neighbours: Nd has 6 N at 2.58 Å and 12 Nd at 3.65 Å [NdN₆ octahedron]. N has 6 Nd at 2.58 Å.", "Formation energy: −1.586 eV per atom, from double hcp Nd (space group P6_3/mmc) and N₂ molecules.", "Magnetism: no moments. No lower state came from starting with parallel spins. Nd's 4f moment is left out, since its 4f electrons are held in the core.", "Band gap (optB88-vdW): none, as the valence and conduction bands overlap, by at least 0.07 eV. The density of states at the Fermi level, averaged over about 0.1 eV, is 0.03 per eV per atom."]}, "run_times": {"this_calculation": ["VASP, optB88-vdW single point, 3 runs (2 atoms, light settings): from 10 s (5×5×5 k-mesh, spin-polarised) to 13 s (11×11×11 k-mesh, spin-polarised) on 16 vCPUs (AMD EPYC), summing to 35 s.", "The learned potential PET-OMat, finite-difference Hessian to precondition DFT's relaxation, 2 runs (2 atoms): 7 to 11 s each on 4 vCPUs (AMD EPYC).", "VASP, optB88-vdW relaxation, 2 runs (2 atoms, 3 steps): 33 s (11×11×11 k-mesh) and 41 s (15×15×15 k-mesh) on 16 vCPUs (AMD EPYC).", "VASP, optB88-vdW single point with band energies (2 atoms, 11×11×11 k-mesh, bands at 472 k-points): 34 s on 16 vCPUs (AMD EPYC).", "Together these used 39 vCPU-minutes."]}}